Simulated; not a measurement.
{"formula": "HgS2O7", "space_group": "P2_1/c", "property": "refractive index and optical absorption", "method": {"name": "r²SCAN by independent particles, moved to HSE06's gap, without excitons, local fields, phonons or spin–orbit coupling", "program": "dft", "known_error": "In our tests on 54 crystals with direct gaps over 1.2 eV, it missed the refractive index measured below the gap by 3% on average, while Abbe numbers were about a quarter too high, and absorption near the edge was often only half the measured."}, "notes": ["If p, d or f levels of Hg form a band edge, spin–orbit coupling mixes them, which can brighten a weak or forbidden transition, though not one that parity forbids.", "The remaining notes are on the crystal's structure and ground state.", "The gap in r²SCAN is typically 20 to 30% too narrow, by our tests."], "values": {"refractive_index_at_long_wavelengths": 1.68, "electronic_permittivity": 2.83, "refractive_index_at_589_nm": 1.7, "refractive_index_at_589_nm_by_polarisation": {"along b": 1.7, "at 43° from c": 1.7, "at 13° from a": 1.72}, "birefringence_at_long_wavelengths": 0.017, "birefringence_at_589_nm": 0.018, "abbe_number": 47, "onset_of_direct_absorption_at_1_per_μm_eV": 5.06, "onset_above_band_gap_eV": 0.44, "onset_of_direct_absorption_at_10_per_μm_eV": 5.49, "direct_absorption_at_589_nm_per_μm": 0, "efficiency_of_an_ideal_solar_cell_0.5_μm_thick_by_direct_absorption_percent": 0.0}, "structure": {"cell": {"a": 5.225, "b": 13.029, "c": 9.611, "beta": 120.54}, "sites": [["Hg", "4e", 0.1398, 0.1573, 0.326], ["S", "4e", 0.2647, 0.6777, 0.5944], ["S", "4e", 0.3632, 0.0196, 0.6915], ["O", "4e", 0.0176, 0.1687, 0.0547], ["O", "4e", 0.2049, 0.5159, 0.2699], ["O", "4e", 0.2233, 0.1068, 0.5853], ["O", "4e", 0.2467, 0.7383, 0.7168], ["O", "4e", 0.3161, 0.5598, 0.6614], ["O", "4e", 0.4504, 0.5615, 0.1202], ["O", "4e", 0.4821, 0.2023, 0.9225]], "relaxed_in": "r²SCAN", "starting_structure": "a calculated one from the Materials Project"}, "ground_state": {"method": "r²SCAN", "program": "dft", "energy_above_hull_meV_per_atom": 0, "magnetic_order": "none"}, "notes_on_the_results": {"notes": ["Every transition is moved up by 1.27 eV, which makes the least direct gap 4.70 eV, as in HSE06. The band gap in HSE06 is 4.62 eV, and without phonons nothing is absorbed between the two.", "The transition across r²SCAN's least direct gap, at Γ, is weak: its Kane energy 2|p|²/m is 0.03 eV, as a mean over polarisations. That is summed over the 2 transitions within about 0.03 eV of the lowest. The first transition at that point whose mean Kane energy is 1 eV or more lies 2.07 eV higher.", "Direct absorption that is under 1 per μm, but can still matter in a thick piece, begins at the least direct gap of 4.70 eV.", "The polarisations' onsets lie close together: their spread, from where one reaches 1 per μm to where all do, is 0.07 eV.", "Up to 12 eV, the mean ε₂, smoothed by 0.1 eV, has peaks of 1.1 at 5.8 eV, 1.2 at 7.3 eV, 1.3 at 8.0 eV and 3.7 at 11.3 eV.", "The onsets share the error of HSE06's gap. In our tests on crystals other than halides to which it gave 4 to 6 eV, HSE06 missed 14 measured band gaps by 0.4 eV on average, nearly always too narrow, and 28 edges of absorption by as much, either way."]}, "run_times": {"this_property": ["HSE06 single point with band energies (40 atoms, 12 k-points, bands at 7 k-points): 27 s on 16 vCPUs (AMD EPYC).", "r²SCAN single point with independent-particle optics (40 atoms, 36 k-points, 18-point k-mesh for the optics, 268 bands, k·p interpolation between the k-points): 53 s on 16 vCPUs (AMD EPYC).", "r²SCAN single point with independent-particle optics (40 atoms, 36 k-points, 1 k-point for the optics, 63 empty bands): 22 s on 16 vCPUs (AMD EPYC).", "Together these used 27 vCPU-minutes."]}}